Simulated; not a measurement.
{"formula": "Zn2Sn2As3P", "space_group": "C2", "property": "large polarons", "method": {"name": "r²SCAN+rVV10, by Fröhlich's model and Feynman's solution of it, from the band masses, the Born charges and the vibrations at Γ, with the response to a field in r²SCAN", "program": "dft", "known_error": "In our tests on six simple semiconductors and halides, the electrons' coupling lay within 20% of the value that follows from measurements in five (listed by Devreese, arXiv:cond-mat/0004497) and was half of it in CuCl (whose measured phonon we took from memory), and holes, edges of d or f bands and compounds of Pb, Bi or Po weren't tested."}, "notes": ["Spin–orbit coupling is left out. Where an edge is made of the levels of Sn or As, other than s levels, it can change that carrier's mass severalfold, and the other values change with the mass.", "Masses are in electron masses, at the polar phonons' energy from each band edge, and α is the Fröhlich coupling. The model leaves out short-range forces, which can trap a carrier whatever its α."], "caution": "Some of these results are doubtful; see the notes after them.", "values": {"electron_frohlich_coupling": 0.05, "electron_polaron_binding_meV": 1.6, "electron_polaron_mass_m_e": 0.048, "hole_frohlich_coupling": 0.141, "hole_polaron_binding_meV": 4.6, "hole_polaron_mass_m_e": null, "mean_longitudinal_polar_phonon_meV": 33}, "structure": {"cell": {"a": 12.963, "b": 5.793, "c": 5.776, "beta": 116.41}, "sites": [["Zn", "4c", 0.1207, 0, 0.8608], ["Sn", "4c", 0.1243, 0.4877, 0.3778], ["As", "2a", 0, 0.7659, 0], ["As", "4c", 0.25, 0.7416, 0.7769], ["P", "2b", 0, 0.2249, 0.5]], "relaxed_in": "r²SCAN+rVV10", "starting_structure": "a calculated one from the Open Quantum Materials Database"}, "ground_state": {"method": "r²SCAN+rVV10", "program": "dft", "energy_above_hull_meV_per_atom": 2, "magnetic_order": "none"}, "notes_on_the_results": {"notes": ["ε∞ is 12.64 and ε₀ is 14.8, and 1/ε∞ − 1/ε₀, as a mean over directions, is 0.0115. The longitudinal polar modes that screen most lie between 30 and 41 meV.", "Electrons, at Γ: the conductivity mass is 0.047, and α uses ⟨√m⟩² = 0.045. Summed over the polar modes, α is 0.05, and with a mean phonon of 33 meV the length √(ħ/2mω) is 50.8 Å. The polaron is bound by 1.6 meV, and its mass is 0.048.", "Holes, at Γ: the conductivity mass is 0.33, and α uses ⟨√m⟩² = 0.36, over 2 bands. Summed over the polar modes, α is 0.14, and with a mean phonon of 33 meV the length √(ħ/2mω) is 18.0 Å. The polaron is bound by 4.6 meV, and its mass is 0.33. With the band's anisotropy, the coupling adds to the polaron's mass, to first order, as α = 0.16 would in a round band. By direction and band, the masses run from about 0.061 to 1.9 or more, so one mass stands for them only roughly. By another interpolation of the bands, summed over the whole zone with any other valleys, the conductivity mass is about 0.30 instead, so the polaron's mass counts as no value.", "Each band within 0.12 eV of an edge is calculated out to 0.4 Å⁻¹ from it, and interpolated smoothly between the calculated directions. The conductivity mass is from the carriers' mean squared speed in those bands, by Boltzmann's weights. Their kT is set to two fifths of the phonons' energy, so that a parabolic band's current would be carried at that energy.", "For the coupling and the range of masses, a band is taken as a parabola in each direction, which understates α and the polaron's mass where it flattens further out. Where it doesn't reach the phonons' energy, the parabola is fitted where it comes nearest to that, and is rough. In the coupling, a split-off band counts by its Boltzmann factor at 300 K, or is left out if it's over 0.04 eV away and flat in some direction. A polaron's mass is the conductivity mass times the factor that Feynman's whole solution gives for the ellipsoid that best fits its band.", "With so narrow a calculated gap, ε∞ and a light band's mass can be far off, and the polarons' values with them.", "The remaining notes are on the crystal's structure and ground state.", "At its size, the gap in r²SCAN+rVV10 is typically 20 to 40% too narrow, by our tests, and can be under half the real one."]}, "run_times": {"this_property": ["r²SCAN+rVV10 finite-difference Γ-point phonons with their ground state (8 atoms, 200 k-points): 15 min on 16 vCPUs (Intel Xeon).", "r²SCAN DFPT permittivity and Born charges with their ground state (8 atoms, 200 k-points, 6,240-point k-mesh for the field's response in a reduced basis): 62 min on 32 vCPUs (Intel Xeon).", "r²SCAN+rVV10 single point with band energies (8 atoms, 135 k-points, bands at 105 k-points): 14 s on 16 vCPUs (Intel Xeon).", "Together these used 37 vCPU-hours."]}}